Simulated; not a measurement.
{"formula": "Cs2Rb3TlCl6", "space_group": "C2/m", "property": "spin–orbit splittings at the band edges", "method": {"name": "r²SCAN with spin–orbit coupling", "program": "dft", "known_error": "In our tests on 11 semiconductors with no atom heavier than tellurium, r²SCAN's split-off energies were typically 5% under the measured ones (in Carrier and Wei, arXiv:cond-mat/0403409), while its gaps are usually too narrow, and its spin splittings have had only one test against measurement (Sakano et al., arXiv:1205.3005)."}, "notes": ["The bands, and so the gap, were made self-consistent with spin–orbit coupling, with no atom moved.", "The crystal has an inversion, which with time reversal keeps every level twofold, so no band's spins are split.", "The ground state's gap with the coupling is from another run, whose band edges were sought in another way.", "Coordinates of k are in the reciprocal axes of the conventional cell.", "The remaining notes are on the crystal's structure and ground state.", "Without spin–orbit coupling, the gap in r²SCAN+rVV10 of a halide of Tl or Pb is typically about 10% too narrow.", "With spin–orbit coupling a gap in r²SCAN+rVV10 is usually too narrow, so it needn't be nearer the real one than the gap without."], "values": {"r²SCAN_gap_without_the_coupling_eV": 4.65, "r²SCAN_gap_with_the_coupling_eV": 4.35, "valence_top_at": "near k = (0.98, 0.27, 0)", "conduction_bottom_at": "zone-boundary point k = (0, 0, 0.5)", "valence_spin_splitting_meV": 0, "valence_spin_splitting_coefficient_α_eV_Å": 0, "conduction_spin_splitting_meV": 0, "conduction_spin_splitting_coefficient_α_eV_Å": 0}, "structure": {"cell": {"a": 20.499, "b": 4.682, "c": 9.428, "beta": 103.76}, "sites": [["Cs", "4i", 0.3349, 0, 0.1694], ["Rb", "2a", 0, 0, 0], ["Rb", "4i", 0.3327, 0, 0.6639], ["Tl", "2c", 0, 0, 0.5], ["Cl", "4i", 0.1628, 0, 0.094], ["Cl", "4i", 0.164, 0, 0.5703], ["Cl", "4i", 0.4954, 0, 0.7425]], "relaxed_in": "r²SCAN+rVV10", "starting_structure": "a calculated one from the Alexandria database"}, "ground_state": {"method": "r²SCAN+rVV10", "program": "dft", "energy_above_hull_meV_per_atom": 30, "magnetic_order": "none"}, "notes_on_the_results": {"notes": ["Without the coupling, the conduction edge at the zone-boundary point k = (0, 0, 0.5) has three levels within 1.51 eV. With it, the second pair of levels there lies 1.02 eV higher than the first, and the third 1.80 eV higher. The closest fit to one threefold level has a split-off energy of 847 meV. That doesn't count as a value, since levels so far apart may be unrelated, and fit by chance.", "Without the coupling, the valence edge isn't a threefold level that lies clear of the other bands, so it gets no split-off energy."]}, "run_times": {"this_property": ["r²SCAN single point, 2 runs (12 atoms): 10 s (24 k-points) and 22 s (96 k-points) on 4 vCPUs (Intel Xeon).", "r²SCAN single point with band energies, 2 runs (12 atoms, 24 k-points): 12 s (bands at 73 k-points) and 13 s (bands at 75 k-points) on 16 vCPUs (Intel Xeon).", "r²SCAN single point with band energies (12 atoms, 24 k-points, bands at 26 k-points): 24 s on 4 vCPUs (Intel Xeon).", "r²SCAN+SOC single point with band energies (12 atoms, 24 k-points, with a search for the band edges over many further k-points): 27 s on 16 vCPUs (Intel Xeon).", "Together these used 18 vCPU-minutes."]}}